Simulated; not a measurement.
{"formula": "YAlTeO6", "space_group": "P-31c", "property": "point defect", "of": {"defect": "Tm on Y's site"}, "method": {"name": "r²SCAN supercell at one k-point, searched from several starting structures in PBEsol, corrected for its size, and set against HSE06's band edges, with the 4f electrons of Tm held in the core, as many as Tm³⁺ has", "program": "VASP 6.6.1, with our DFT code for the band edges and the permittivity, and pydefect 0.10.1 for the correction", "known_error": "This sort of defect wasn't checked systematically, but donors' levels deeper than 0.1 eV were 0.4 eV from measured ones on average, and anion vacancies' 0.6 eV; any level at which the 4f shell of Tm gains or loses an electron is missing, and so is any charge that needs one; formation energies were 0.5 eV off for Schottky and Frenkel pairs, nearly all in halides, and a like calculation of neutral oxygen vacancies was 0.8 eV off."}, "notes": ["Charges from +2 to −4 were calculated, in a supercell of 72 atoms whose images lie 9.8 Å apart. There, at one mean-value k-point, away from Γ, VASP relaxed 24 defect structures with PBEsol, and then, with r²SCAN, the best at each charge that the defect held. A relaxation stops, often at its first step in the second functional, once it is predicted to gain under 4 meV more in the first or 8 meV in the second, and that gain is counted. One that runs out of steps may have up to 50 meV left. The size correction (after Kumagai and Oba) uses a static permittivity of 11.0 to 12.0 by axis.", "An electron that might trap itself beside it wasn't sought. Only the nearest neighbours are listed, so longer bonds may be left out.", "The remaining notes are on the crystal's structure and ground state.", "The gap in r²SCAN is typically 20 to 30% too narrow, by our tests."], "caution": "Some of these results are doubtful; see the notes after them.", "values": {"stable_charges": null, "transition_levels": null, "formation_energy_with_fermi_level_at_valence_band_top_eV": null, "formation_energy_with_fermi_level_in_mid_gap_eV": null}, "structure": {"cell": {"a": 5.017, "c": 9.79}, "sites": [["Y", "2b", 0, 0, 0], ["Al", "2c", "1/3", "2/3", 0.25], ["Te", "2d", "2/3", "1/3", 0.25], ["O", "12i", 0.002, 0.3666, 0.1421]], "relaxed_in": "r²SCAN", "starting_structure": "a calculated one from the Alexandria database"}, "ground_state": {"method": "r²SCAN", "program": "our DFT code", "energy_above_hull_meV_per_atom": 0, "magnetic_order": "none"}, "notes_on_the_results": {"notes": ["The band edges are HSE06's, by our DFT code, 5.6 eV apart. Aligned by the mean electrostatic potential, HSE06's valence-band top lies 0.85 eV below r²SCAN's, and its conduction-band bottom 0.34 eV above r²SCAN's, whose gap is 4.44 eV with the supercell's settings. These values leave out spin–orbit coupling, which hardly changes the ground state's gap. Unless it is said below, a deep level stays put while those edges move, so its depth changes by that edge's shift.", "The defect's levels aren't settled, since at a charge of −4 a run didn't finish or didn't settle.", "The study goes on without counting those runs of the defect, so none of the numbers below is settled. As the Fermi level rises through the gap, the defect's charge goes from +1 to 0, then −2, then −3, then −4. (+1/0) lies 0.87 eV above the valence-band top and 4.77 eV below the conduction-band bottom: its hole traps itself on a single O (one with 1 Al, 1 Te and 1 Tm neighbours). That comes from the closed shell's own orbital, counted from the band edge, which avoids the self-interaction that spreads such a carrier. This level moves with that edge, so HSE06's shift is no part of its depth. This study doesn't try the perfect crystal, which may trap a hole as deeply by itself. (0/−2) lies 4.74 eV above the valence-band top and 0.90 eV below the conduction-band bottom. It takes more than one electron at once (negative U), and there the charge −1 lies 0.32 eV higher. (−2/−3) lies 5.27 eV above the valence-band top and 0.37 eV below the conduction-band bottom. (−3/−4) lies 5.41 eV above the valence-band top and 0.23 eV below the conduction-band bottom.", "At a charge of 0, it has 6 O at 2.28 Å, where Y had 6 O at 2.30 Å. At a charge of −2, it has 6 O at 2.22 to 2.29 Å, where Y had 6 O at 2.30 Å. At a charge of −3, with one unpaired electron and 90% of the atoms' spin on one Te and six O, it has 6 O at 2.21 to 2.29 Å, where Y had 6 O at 2.30 Å. At a charge of −4, it has 6 O at 2.15 to 2.34 Å, where Y had 6 O at 2.30 Å. At a charge of +1 the defect has the trapped hole. 75% of its orbital is on one O, with 7% on another O nearby. The first O's bond to Al, of 1.92 Å, lengthens by 0.08 Å, its bond to Te, of 1.93 Å, lengthens by 0.12 Å, and its bond to Tm, of 2.28 Å, lengthens by 0.15 Å.", "Formation energy, not settled: 0.11 eV with the Fermi level in mid-gap (−0.75 eV at the valence-band top and −2.27 eV at the conduction-band bottom), under the conditions of growth that favour the defect most, with chemical potentials, counted from the elements at 0 K, of −8.91 eV for Tm and −8.70 eV for Y, in equilibrium with solid TmAlTeO₆ from Alexandria. Where the energy is below zero, the defect would form until it had moved the Fermi level. The competing phases have Tm only as trivalent, so a real phase with another valence could raise the defect's least cost.", "At a charge of −2 the defect can capture a hole from the valence-band top, which frees 4.42 eV. Its luminescence isn't settled, since its levels aren't, so these numbers are only for information. The atoms then move, by 1.4 amu^½ Å in mass-weighted distance, and give 0.96 eV to phonons, so the emission peaks at 3.46 eV. Of that relaxation, 0.11 eV is the correction for the cell's size, mostly for the ions' polarisation beyond it. The motion and its forces are only those within the cell. By the forces that set off that motion, the phonons' mean energy is 71 meV, and so the Huang–Rhys factor is 13. That makes the band 0.61 eV wide at half its height in the cold, and 0.66 eV at 300 K. The two states' parabolas cross 3.1 eV up, which is the classical barrier to capture without light. Any error in HSE06's gap passes into these energies. This capture is at the level (−1/−2), 4.42 eV above the valence-band top and 1.22 eV below the conduction-band bottom. That isn't among the levels above, since the state at a charge of −1 misses being stable by 0.32 eV where it comes nearest. In that state, with one unpaired electron and 89% of the atoms' spin on one Te and six O, it has 6 O at 2.26 to 2.29 Å, where Y had 6 O at 2.30 Å.", "At a charge of −4 at least one starting structure didn't settle, or rearranged the whole cell, and is left out. The 4f electrons of Tm are held in the core, so any band edge, level or trapping that they would bring is left out. That near the conduction-band bottom, and at so high a charge, (−3/−4) may not lie in the gap at all, given the error of the correction for the cell's size."]}, "run_times": {"this_property": ["Our DFT code, r²SCAN single point (18 atoms, 48 k-points): 6 s on 4 vCPUs (Intel Xeon 6975P-C).", "Our DFT code, HSE06 single point with band energies (18 atoms, 32 k-points, bands at 1 k-point): 27 s on 16 vCPUs (AMD EPYC).", "Our DFT code, r²SCAN single point with band energies (18 atoms, 108 k-points, bands at 4 k-points): 12 s on 4 vCPUs (Intel Xeon 6975P-C).", "Our DFT code, r²SCAN DFPT Γ-point phonons, permittivity and Born charges with their ground state (18 atoms, 48 k-points, further k-points of its own for the field's response): 51 s on 4 vCPUs (AMD EPYC 9R45).", "pydefect, finite-size charge corrections, 28 runs: 1 to 3 s each on 4 vCPUs, summing to 57 s.", "Its runs, timed or not, include those on the perfect crystal, and any on an element, but not those behind its hull of competing phases."]}}